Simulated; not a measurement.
{"formula": "MnSO4", "space_group": "Cmcm", "property": "Bader charges", "method": {"name": "r²SCAN+U (U = 1.7 eV on Mn), with Bader's analysis of the density", "program": "our DFT code", "known_error": "In our tests on over 100 crystals, our DFT code's and VASP's mean charges of an element differed by 0.01 e in the median, and by about 0.3 e at most, in perchlorates, where our DFT code's match a calculation with all the electrons."}, "notes": ["A Bader charge is not an oxidation state: in a salt it's usually smaller, and in an alloy it also counts how the atoms share the space.", "Our own script averages the atoms' charges, and gives any maximum of the density on a bond between two like atoms of a non-metal or metalloid to those atoms.", "The remaining notes are on the crystal's structure and ground state.", "In our tests on oxides of divalent Mn or Ni, the gap in r²SCAN with a U was mostly too narrow, by up to 1.8 eV.", "r²SCAN+U can choose the wrong magnetic order, or give one to a crystal that really has none."], "caution": "The crystal's structure or ground state is in some doubt; see the notes after the results.", "structure": {"cell": {"a": 5.287, "b": 8.078, "c": 6.827}, "sites": [["Mn", "4a", 0, 0, 0], ["S", "4c", 0, 0.3535, 0.25], ["O", "8f", 0, 0.2543, 0.0711], ["O", "8g", 0.2301, 0.4621, 0.25]], "relaxed_in": "r²SCAN+U (U = 1.7 eV on Mn)", "starting_structure": "a measured one from the Crystallography Open Database"}, "values": {"mean_charges_e": {"Mn": 1.65, "S": 4.1, "O": -1.44}, "mean_basin_volumes_Å3": {"Mn": 10.2, "S": 3.5, "O": 14.7}}, "ground_state": {"method": "r²SCAN+U", "program": "our DFT code", "energy_above_hull_meV_per_atom": 0, "magnetic_order": "antiferromagnetic"}, "notes_on_the_results": {"notes": ["The remaining notes are on the crystal's structure and ground state.", "In rougher runs, whose k-points may differ, another magnetic order has nearly the lowest one's energy, and a gap in r²SCAN+U that is about 0.6 eV narrower."]}, "run_times": {"this_property": ["Our DFT code, r²SCAN+U single point with Bader charges (12 atoms, 288 k-points, spin-polarised): 15 s on 16 vCPUs (AMD EPYC)."]}}